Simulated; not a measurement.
{"formula": "Yb(CH3ON)2(HCO2)3", "space_group": "C2", "property": "magnetic ordering temperature, exchange couplings and magnons", "method": {"name": "r²SCAN fit to collinear orders' energies, with a classical Monte Carlo", "program": "The DFT code and UppASD 6.0.2", "known_error": "Our tests had too few crystals with such spins to give its error."}, "notes": ["These values belong to the calculated collinear order, which may well not be the real one, and another order would have others.", "The couplings are from the energies of collinear orders, with the relaxed crystal held. 10 runs were made, in cells of up to 50 atoms. The k-meshes have 36 to 48 points.", "The Curie–Weiss temperature is much rougher than an ordering temperature, and can have the wrong sign where couplings compete.", "With the same couplings, quantum spins S would have mean-field and Curie–Weiss temperatures (S + 1)/S times as large as these classical ones.", "The remaining notes are on the crystal's structure and ground state.", "Another structure of this formula may hold other molecules, as an isomer does, and then isn't a form of the same compound.", "r²SCAN binds trivalent Yb too weakly, by about 0.6 eV for each Yb atom beyond its usual error, and divalent YbCl₂ by 0.4, in our tests against measurement. It also puts Yb's filled 4f levels too high, which narrows the gap of a compound of divalent Yb or closes it.", "Beside the open 4f shell of trivalent Ce, Eu or Yb, the gap in r²SCAN usually opens at the 4f levels, and was 4 to 8 times too narrow in our tests on five oxides.", "With spin–orbit coupling a gap in r²SCAN is usually too narrow, so it needn't be nearer the real one than the gap without.", "r²SCAN can choose the wrong magnetic order, or give one to a crystal that really has none."], "caution": "The crystal's structure or ground state is in some doubt; see the notes after the results.", "structure": {"cell": {"a": 11.187, "b": 7.054, "c": 6.477, "beta": 108.84}, "sites": [["N", "4c", 0.1513, 0, 0.9656], ["H", "2a", 0, 0.3983, 0], ["H", "4c", 0.0088, 0.0279, 0.6802], ["H", "4c", 0.1248, 0.8628, 0.9671], ["H", "4c", 0.1884, 0.8394, 0.3771], ["H", "4c", 0.2212, 0.0567, 0.0934], ["Yb", "2b", 0, 0.4819, 0.5], ["C", "2a", 0, 0.553, 0], ["C", "4c", 0.0874, 0.1032, 0.7976], ["C", "4c", 0.239, 0.7748, 0.5363], ["O", "4c", 0.0047, 0.6368, 0.8307], ["O", "4c", 0.111, 0.2718, 0.7687], ["O", "4c", 0.1473, 0.3133, 0.3742], ["O", "4c", 0.1758, 0.6655, 0.6162]], "relaxed_in": "r²SCAN", "starting_structure": "a measured one from the Crystallography Open Database"}, "values": {"curie_temperature_K": null}, "ground_state": {"method": "r²SCAN", "program": "dft", "energy_above_hull_meV_per_atom": 120, "magnetic_order": "ferromagnetic", "kind_of_order_is_decided_in_this_method": false}, "notes_on_the_results": {"notes": ["Because of the f moments of Yb, none of the figures below is given as a value.", "They are fitted to E = −Σ J e·e over pairs of unit vectors, so a positive J favours parallel spins. There are 4 couplings, out to 7.9 Å, which take in those of longer bonds. Of the couplings, 1 is too small to tell from none, and taken as none. The fit misses the energies by 0.00 meV per spin, where those energies span 0.14 meV per spin. The spins are Yb 1.0 μB, by the orders' net moments. Spin–orbit coupling is left out, and the functional describes the f moments of Yb badly, so what follows may be far from the truth.", "The chief couplings in meV, each with the first atom's number of such neighbours: Yb–Yb +0.04 (2 at 6.48 Å), +0.02 (4 at 6.61 Å), 0.00 (4 at 7.89 Å).", "All of one atom's couplings add up to: Yb +0.14 meV.", "In the model this order is stable against every small turn, so no spiral, canting or other order lies lower.", "In a classical Monte Carlo (UppASD) it orders at 0.39 K, against 0.55 K in mean field. The Curie–Weiss temperature is +0.55 K for these classical spins.", "Magnons, by UppASD's linear spin-wave theory without anisotropy: their band is 0.55 meV wide, and the stiffness D of ħω = Dq² is 1.8 meV Å², the geometric mean of three principal values that run from 0.90 to 3.5. That is an exchange stiffness A of 0.00 pJ/m.", "The remaining notes are on the crystal's structure and ground state.", "Another structure of this formula, a measured one (COD 1562665) in space group C222_1, lies 7 meV per atom below the crystal.", "The magnetic order is undecided, since the lowest states are too close to rank with confidence."]}, "run_times": {"this_property": ["r²SCAN single point, 10 runs (50 atoms, spin-polarised): from 23 s (36 k-points) to 47 s (40 k-points) on 16 vCPUs (AMD EPYC), summing to 5.4 min.", "UppASD, classical Heisenberg Monte Carlo temperature scan with the model's ground state and spin waves (1 spin and 5 couplings per cell, supercells of some thousands of spins): 21 s on 16 vCPUs (AMD EPYC).", "Together these used 92 vCPU-minutes."]}}